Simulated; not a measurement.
{"formula": "K2TbNpO6", "space_group": "Fm-3m", "property": "relaxed structure and formation energy", "method": {"name": "r²SCAN", "program": "Our DFT code, and our DFT code for spin–orbit coupling", "known_error": "On compounds of Pa to Cm in our tests, with or without rVV10, it missed over 50 measured formation enthalpies by 0.07 to 0.08 eV per atom and 147 volumes by 2.2% on average."}, "notes": ["A learned potential took the relaxation's first steps, and DFT finished it. No distortion of lower symmetry was looked for, except any that an order of spins or orbitals brings, so the crystal may be unstable against one.", "The values with spin–orbit coupling rest on a further run, with no atom moved. All the others leave it out. With Pa to Cm we haven't tested the coupling's effect on the formation energy against measurement, and it can differ much between functionals and between programs.", "The hull is built from a list of measured and predicted phases of these elements, in the same method. Most of those were relaxed by a learned potential and then loosely by DFT, which in a few left the potential's cell as it was.", "Our list of phases has no other structure of this formula, so none was compared.", "Tb is calculated as trivalent, with its 4f electrons held in the core, so their moment and levels are left out. Its PAW file is pslibrary's, regenerated with an added f projector that was set by agreement with VASP.", "Neptunium has no stable isotope, so this crystal is radioactive.", "With spin–orbit coupling a gap in r²SCAN is usually too narrow, so it needn't be nearer the real one than the gap without."], "structure": {"cell": {"a": 8.546}, "sites": [["K", "8c", 0.25, 0.25, 0.25], ["Tb", "4a", 0, 0, 0], ["Np", "4b", 0.5, 0.5, 0.5], ["O", "24e", 0.2643, 0, 0]], "relaxed_in": "r²SCAN", "before_relaxation": {"source": "a calculated one from the Alexandria database", "space_group": "Fm-3m", "cell": {"a": 8.624}, "sites": [["K", "8c", 0.25, 0.25, 0.25], ["Tb", "4a", 0, 0, 0], ["Np", "4b", 0.5, 0.5, 0.5], ["O", "24e", 0.2643, 0, 0]]}}, "values": {"formation_energy_eV_per_atom": -2.868, "energy_above_hull_meV_per_atom": 14, "band_gap_eV": 1.42, "gap_is_direct": true, "least_direct_gap_eV": 1.42, "density_g_per_cm3": 6.07, "volume_Å3_per_atom": 15.6, "magnetic_order_without_4f_moments": "none", "formation_energy_with_spin_orbit_eV_per_atom": -2.911, "band_gap_with_spin_orbit_eV": 1.1, "least_direct_gap_with_spin_orbit_eV": 1.11, "dimensions_of_bonding": 3, "is_polar": false, "nearest_neighbours_Å": {"Np–O": 2.01, "Tb–O": 2.26, "K–O": 3.02}, "neighbours": {"K": "12 O at 3.02 Å [KO₁₂ cuboctahedron]", "Tb": "6 O at 2.26 Å [TbO₆ octahedron]", "Np": "6 O at 2.01 Å [NpO₆ octahedron]", "O": "1 Np at 2.01 Å, 1 Tb at 2.26 Å and 4 K at 3.02 Å"}, "shortest_distances_of_other_pairs_Å": {"K–Tb": 3.7, "K–Np": 3.7}, "lowest_mixture_of_other_formulas": [{"formula": "K2NpO4", "space_group": "I4/mmm", "share_of_atoms": 0.583, "formation_energy_eV_per_atom": -2.722, "structure_is_from": "the Materials Project"}, {"formula": "Tb6NpO12", "space_group": "R-3", "share_of_atoms": 0.317, "formation_energy_eV_per_atom": -3.787, "structure_is_from": "Alexandria"}, {"formula": "KO2", "space_group": "P2_1/c", "share_of_atoms": 0.1, "formation_energy_eV_per_atom": -0.941, "structure_is_from": "the Materials Project"}], "energy_above_that_mixture_meV_per_atom": 14}, "notes_on_the_results": {"notes": ["Through its 6 O, Tb shares corners with 6 Np. Through its 6 O, Np shares corners with 6 Tb. That count leaves out K.", "The formation energy is relative to bcc K, hcp Tb (with weak ferromagnetic 5d moments in r²SCAN; another order or stacking of that metal may lie slightly lower), α-Np and O₂ molecules.", "The relaxed crystal is itself among the listed phases, one from Alexandria.", "Formation energies here have false steps from one lanthanide to the next. In our tests against measurement, and relative to La₂O₃, the sesquioxides in plain r²SCAN are bound too weakly by 0.4 eV for each Pr, 0.25 for Nd and 0.1 for Sm, and too strongly for Tb to Tm. The steps are smaller in alloys. The energy above the hull mostly cancels these steps. These calculations overstate the lanthanides' contraction. In our r²SCAN tests against measured cells, insulators' volumes were typically 2% too large with Pr or Nd and 1 to 2% too small with Dy to Tm, against 0.5% too large with Y, La or Lu. Tb's filled 4f level can really lie above the anions' bands, and narrow the gap greatly. Tb₂O₃'s measured optical gap is 3.8 eV (quoted by Gillen et al., arXiv:1208.0503), while in our test HSE06 gave 5.1 with Tb's 4f shell frozen. Tb is really tetravalent in oxides such as Na₂TbO₃, but is held trivalent here. By this crystal's formula, its anions need more than three electrons from each Tb, so it may really hold Tb⁴⁺, with another gap, a smaller volume and a lower energy.", "No moments survive from a start with parallel spins.", "The band gap is direct, at a point near k = (0.51, 0.51, 0). The conduction bands are as low at Γ, to within 0.01 eV. Here k is in the reciprocal axes of the conventional cell.", "The earlier builds can't add it with PAW files that hold 4f electrons in the core. The two runs' gaps are 1.12 eV with the coupling and 1.44 eV without it, and the gap that is given adds that change to the ground state's own."]}, "run_times": {"relaxation_and_ground_state": ["The learned potential PET-OMat, first guess at the structure, which DFT may not use (10 atoms): 10 s on 4 vCPUs (AMD EPYC).", "Our DFT code, r²SCAN single point, 3 runs (10 atoms): from 8 s (6×6×6 k-mesh) to 29 s (4×4×4 k-mesh, spin-polarised) on 4 vCPUs (Intel Xeon), summing to 56 s.", "Our DFT code, r²SCAN relaxation (10 atoms, 4×4×4 k-mesh, 4 steps): 17 s on 4 vCPUs (Intel Xeon).", "Our DFT code, r²SCAN single point with band energies, 2 runs (10 atoms, 4×4×4 k-mesh): 7 s (bands at 33 k-points) and 8 s (bands at 10 k-points) on 4 vCPUs (Intel Xeon).", "Our DFT code, r²SCAN single point with band energies (10 atoms, 4×4×4 k-mesh, bands at 8 k-points): 8 s on 4 vCPUs (Intel Xeon).", "Our DFT code, r²SCAN+SOC single point with band energies (10 atoms, 4×4×4 k-mesh, bands at 8 k-points, with a search for the band edges over many further k-points): 30 s on 4 vCPUs (Intel Xeon).", "Together these used 9.1 vCPU-minutes."]}}